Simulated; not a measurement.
{"formula": "Sr12Mn6O23", "space_group": "P-1", "property": "refractive index and optical absorption", "method": {"name": "r²SCAN+U by independent particles, moved to HSE06's gap, without excitons, local fields, phonons or spin–orbit coupling", "program": "dft", "known_error": "We have no test on magnets, and in our tests on 54 other crystals with direct gaps over 1.2 eV, it missed the refractive index measured below the gap by 3% on average."}, "notes": ["In a magnet one shift for all transitions is crude, and those within an ion's own shell, which colour many such crystals, are missing. Its magnetic order, with its orbitals, has less symmetry than the given structure, and so adds to any difference between polarisations. Domains, or warmth, would average that part out.", "The onsets share the error of HSE06's gap. In our tests on 44 magnetic insulators of 3d metals, HSE06 missed the measured gap, mostly an edge of absorption, by 0.7 eV on average, and was usually too wide.", "The remaining notes are on the crystal's structure and ground state.", "In our tests on oxides, the gap in r²SCAN with a U missed measured ones by 0.5 eV on average, and was about as often too wide as too narrow.", "r²SCAN+U can choose the wrong magnetic order, or give one to a crystal that really has none."], "caution": "Some of these results are doubtful; see the notes after them.", "structure": {"cell": {"a": 8.5, "b": 8.676, "c": 8.683, "alpha": 76.73, "beta": 84.37, "gamma": 60.71}, "sites": [["Sr", "2i", 0.0987, 0.5831, 0.1308], ["Sr", "2i", 0.0938, 0.0806, 0.6323], ["Sr", "2i", 0.2264, 0.5873, 0.7112], ["Sr", "2i", 0.2392, 0.0813, 0.2018], ["Sr", "2i", 0.4258, 0.2404, 0.4621], ["Sr", "2i", 0.4277, 0.7502, 0.963], ["Mn", "1a", 0, 0, 0], ["Mn", "1g", 0, 0.5, 0.5], ["Mn", "2i", 0.3355, 0.6653, 0.3341], ["Mn", "2i", 0.3307, 0.1685, 0.8328], ["O", "1d", 0.5, 0, 0], ["O", "2i", 0.1021, 0.8174, 0.8707], ["O", "2i", 0.1047, 0.3162, 0.3711], ["O", "2i", 0.1545, 0.3302, 0.6714], ["O", "2i", 0.1618, 0.8367, 0.1629], ["O", "2i", 0.1702, 0.0802, 0.9176], ["O", "2i", 0.1808, 0.5688, 0.4302], ["O", "2i", 0.2284, 0.3476, 0.9645], ["O", "2i", 0.2442, 0.8332, 0.4746], ["O", "2i", 0.4358, 0.9874, 0.7039], ["O", "2i", 0.45, 0.4735, 0.2172], ["O", "2i", 0.4873, 0.2607, 0.7406]], "relaxed_in": "r²SCAN+U (U = 1.7 eV on Mn)", "starting_structure": "a calculated one from the Materials Project"}, "values": {"refractive_index_at_long_wavelengths": 2.18, "electronic_permittivity": 4.77, "refractive_index_at_589_nm": 2.36, "refractive_index_at_589_nm_by_polarisation": {"at 44° from c": 2.3, "along a": 2.39, "at 47° from c": 2.4}, "birefringence_at_long_wavelengths": 0.014, "birefringence_at_589_nm": 0.099, "abbe_number": null, "onset_of_direct_absorption_at_1_per_μm_eV": 2.03, "onset_above_band_gap_eV": 0.16, "onset_of_direct_absorption_at_10_per_μm_eV": 2.84, "direct_absorption_at_589_nm_per_μm": 1.1, "efficiency_of_an_ideal_solar_cell_0.5_μm_thick_by_direct_absorption_percent": 17.8}, "ground_state": {"method": "r²SCAN+U", "program": "dft", "energy_above_hull_meV_per_atom": 6, "magnetic_order": "ferrimagnetic", "kind_of_order_is_decided_in_this_method": false}, "notes_on_the_results": {"notes": ["Every transition is moved up by 0.96 eV, which makes the least direct gap 1.97 eV, as in HSE06. The band gap in HSE06 is 1.87 eV, and without phonons nothing is absorbed between the two. The calculated cell is nearly 6 copies of a smaller one, whose bands it folds together, so the least direct gap here may be an indirect gap of that smaller cell.", "The transition across r²SCAN+U's least direct gap, at Γ in this cell's folded zone, is weak: its Kane energy 2|p|²/m is 0.07 eV, as a mean over polarisations. The first transition at that point whose mean Kane energy is 1 eV or more lies 2.97 eV higher.", "Some polarisation reaches 1 per μm at 1.97 eV, and at 2.70 eV all of them do, a spread of 0.73 eV. The first polarisation lies at 47° from c and the last at 44° from c, 90° apart. In between, the strongest absorption falls back to 1.7 per μm, at 2.28 eV.", "Up to 9 eV, the mean ε₂, smoothed by 0.1 eV, has peaks of 3.2 at 3.7 eV, 4.0 at 5.8 eV and 3.2 at 8.2 eV.", "Light of 589 nm lies above the direct gap, so the index there is the real part of a complex one, which we haven't tested and which can change fast with the wavelength. The mean index rises by 0.1056 from 656 to 486 nm, for an Abbe number of 12.9, which doesn't count, since the crystal absorbs at or near those wavelengths.", "Sunlight (AM1.5G) offers 17.9 mA/cm² above the band gap of 1.87 eV, of which a film 500 nm thick on a mirror, with no reflection at its front, absorbs 12.4 by direct transitions. With only the radiative loss of a perfect absorber with that gap, a film's efficiency would be 17.8%.", "The remaining notes are on the crystal's structure and ground state.", "The magnetic order is undecided, since the runs disagree on how the lowest states rank."]}, "run_times": {"this_property": ["HSE06 single point with band energies (41 atoms, 18 k-points, bands at 8 k-points, spin-polarised): 2.3 min on 32 vCPUs (AMD EPYC).", "r²SCAN+U single point with independent-particle optics (41 atoms, 100 k-points, 385 bands, k·p interpolation between the k-points, spin-polarised): 15 min on 16 vCPUs (AMD EPYC).", "r²SCAN+U single point with independent-particle optics (41 atoms, 100 k-points, 1 k-point for the optics, 142 empty bands, spin-polarised): 11 min on 16 vCPUs (AMD EPYC).", "Together these used 8.2 vCPU-hours."]}}